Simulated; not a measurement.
{"formula": "Sb3Te", "space_group": "Cmcm", "property": "optical response and colour of a metal", "method": {"name": "r²SCAN+rVV10", "program": "dft", "known_error": "In our tests on 21 metals, its reflectance near 633 nm missed the measured one by 4 percentage points in the median, but by 19 to 28 in copper, TiN and AuAl₂, and in an earlier test by 38 in VN."}, "notes": ["The spectrum is that of independent particles, without local fields or spin–orbit coupling. The free electrons' damping isn't calculated, but taken as 0.1 eV. The transitions between bands are smeared by 0.1 eV, and their lifetimes, which would smooth peaks and dips, are left out.", "A reflectance is a flat surface's at normal incidence, and the colour is that of its mirror reflection in daylight. They and ε are means over polarisations. The film is free-standing and has that mean ε, and the sunlight is AM1.5G. The sphere is far smaller than the wavelength, and a value for a range is a mean over photon energy.", "The lowest plasmon is taken as the first energy at which ε₁ rises through zero with an ε₂ under 2, or under 5 if that zero is sharp. The strongest peak of energy loss can lie far higher. Over 8 eV ε₁ often grazes zero, so the plasmon can be many eV wide, and another zero could have counted. Its energy hasn't been tested against measurement."], "structure": {"cell": {"a": 8.911, "b": 8.964, "c": 6.134}, "sites": [["Sb", "4c", 0, 0.0183, 0.25], ["Sb", "8g", 0.2395, 0.24, 0.25], ["Te", "4c", 0, 0.4983, 0.25]], "relaxed_in": "r²SCAN+rVV10", "starting_structure": "a calculated one from the Alexandria database"}, "values": {"unscreened_plasma_energy_of_free_electrons_eV": 6.96, "least_unscreened_plasma_energy_over_polarisations_eV": 5.93, "polarisation_of_plasmon_and_onset": "along c", "lowest_plasmon_eV": 15.96, "interband_onset_eV": null, "reflectance_percent": {"450 nm": 85, "550 nm": 83, "633 nm": 83, "650 nm": 83}, "permittivity_at_633_nm": {"ε1": -30, "ε2": 20}, "interband_ε2": {"0.5 eV": 98, "0.75 eV": 77, "1 eV": 70, "1.25 eV": 55, "1.5 eV": 41, "2 eV": 19, "3 eV": 5.2, "5 eV": 1.8}, "plasmonic_quality_−ε1/ε2_at_633_nm": 1.5, "colour_CIELAB": {"L*": 93, "a*": 1, "b*": -1, "C*": 2}, "sunlight_absorbed_by_an_opaque_piece_percent": 16, "daylight_through_a_10_nm_film_percent": 16, "width_of_hyperbolic_range_eV": 0.0, "absorption_of_a_small_sphere_in_water_um2_per_um3": {"400 to 700 nm": 6.1, "700 to 1350 nm": 1.5}, "mean_interband_ε2_from_800_to_2500_nm": 65}, "ground_state": {"method": "r²SCAN+rVV10", "program": "dft", "energy_above_hull_meV_per_atom": 93, "magnetic_order": "none"}, "notes_on_the_results": {"notes": ["The DFT code found the electrons' ground state again for the spectrum, with its own PAW datasets, at the structure that an earlier build had relaxed. The spectrum's ε₁ includes, at each photon energy, the part from the empty bands above those that are summed, and from the atoms' cores where their datasets allow that.", "The free electrons' plasma energy is 6.96 eV (6.0 along a, 5.9 along b and 8.6 along c). The plasmon is given for light polarised along c, where the crystal conducts best. That polarisation's ε₁ first rises through zero at 5.35 eV, but with an ε₂ of 2.6 that is too damped to count as a plasmon. With such a loss a zero counts only if its width is under a fifth of its energy, and this one's width is 1.10 eV. The lowest zero that is sharp, or has little loss, is the plasmon at 15.96 eV.", "Up to 8 eV, the mean ε₂ of the transitions between bands has a local peak of 5.9 at 6.2 eV. For light polarised along c, the ε₂ of the transitions between bands is already over 1 at 0.3 eV, the lowest energy that is looked at, so no onset is given. A clear window, in which it stays under 1 just above the plasmon, is looked for only where the plasmon lies under 5 eV.", "At 633 nm, by axis, ε is −30 + 24i along a, −24 + 27i along b and −36 + 9.7i along c. Depending on the polarisation, it reflects 81% along a, 77% along b and 92% along c, a contrast of 15 points.", "Between 0.5 and 5 eV, a small sphere of it in water absorbs with its most prominent peak at 4.56 eV, where its cross-section for each volume is 276 μm² per μm³ and ε is −3.1 + 1.4i for the polarisation that absorbs most. The sphere's plasmon needs ε₁ near −3.5 and a small ε₂.", "From 5.98 eV to 6.31 eV, ε₁ is negative for one polarisation and positive for another, and that is the widest of several such stretches. But to count as hyperbolic it has to be larger in size than ε₂ in both, and no such range is 0.05 eV wide. Within that stretch it comes nearest at 6.06 eV, where ε is 0.82 + 5.3i along a, 0.77 + 5.6i along b and −1.0 + 6.5i along c."]}, "run_times": {"this_property": ["r²SCAN+rVV10 single point with independent-particle optics (8 atoms, 250 k-points, 70 empty bands, k·p interpolation between the k-points): 2.0 min on 16 vCPUs (Intel Xeon)."]}}